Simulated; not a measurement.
{"material": "amorphous HfO₂ on GaAs", "family": "amorphous insulators on silicon, germanium and other cubic channels", "design": {"channel": "GaAs", "host": "Hf", "guest": null, "share": 0.3, "nitrogen": 0}, "what": "one periodic stack of amorphous HfO₂ and GaAs(001), with two interfaces", "formula": "Ga48Hf42As40O96", "method": "A stack is periodic, with two abrupt interfaces on GaAs(001), and has no native oxide, interlayer, hydrogen or fixed charge. Both of the channel's faces end in Ga. The insulator has just enough extra anions to take the electrons of the faces' cut bonds. The insulator was melted and quenched between the faces by the learned potential PET-MAD, with every mass set to 25 u, under restraints that keep the channel whole, its back bonds free of anions, the anions apart and the film unpolarised. Then r²SCAN relaxed it for up to about eight steps at one k-point, with the channel's inner planes held, and lined up the two sides by the potentials at their atoms. The insulator's edges are medians over 6 cells of the glass alone, which PET-MAD quenched and r²SCAN relaxed. They are from PBE0 with 1/ε∞ of exact exchange, in one snapshot of PET-MAD's zero-point and 300 K vibrations. The channel's edges are HSE06's at r²SCAN's lattice, with the valence edge raised as spin–orbit coupling raises r²SCAN's. The code is our DFT code, but for the channel's lattice and spin–orbit shift and the glass's ε∞, which are VASP's.", "check_against_measurements": {"summary": "This method failed its check, against internal photoemission from one group on 12 channels and photoemission from seven groups on silicon. Between channels, a change in the insulator's conduction edge over the channel's valence edge was 0.68 eV off (root mean square), where 0.5 was allowed and predicting no change gives 0.70. A change of insulator was 0.69 eV off for electrons, against 0.64, and 0.87 for holes, against 0.92. Without silica, both were about twice as far off as predicting no change. Against internal photoemission, the conduction edges of insulators other than silica lay 0.5 eV too low on silicon, on average, and 0.5 eV too high on germanium. Barriers for holes were 0.7 eV too high on average, and Al₂O₃'s and HfO₂'s on silicon 0.9 to 2.3 eV too high. Nine of the alloy channels weren't compared, SiGe among them. The channel's gap, which the barrier for electrons subtracts, is unchecked, as are the density, the permittivity and the bonds.", "properties": {}}, "caveats": ["The potential feels no long-range field, and it sets where the ions near the interface end up, and so the interface's dipole. Melting eight pairs again in r²SCAN moved their mean barriers by up to 0.7 eV, and the standard errors leave that out.", "A stack has a gap if r²SCAN gives it over 0.3 eV at its one k-point. The others are averaged in, and the mean is unsound if they are the majority.", "By our own rule, a cell is partly crystallised if its cations' strongest Bragg peak is over half a perfect crystal's. Glassy ones have 0.15 to 0.4 of it, and some lie between.", "The hybrid's gaps of these glasses can miss those of real films by about 2 eV either way. Silica's is 9.9 eV against a measured 8.9 (Afanas'ev and Stesmans, 2000)."], "this_stack": {"electron_barrier_ev": 2.017, "hole_barrier_ev": 2.984, "r2scan_gap_at_one_k_point_ev": 1.039}, "mean_of_all_stacks": {"electron_barrier_ev": 2.2, "hole_barrier_ev": 2.8, "percent_with_a_gap": 100.0}, "partly_crystallised": false, "strongest_bragg_peak_of_the_cations": 0.233, "mean_atom_of_the_channel_faces": {"bonds_to_insulator_anions": 2.062, "bonds_to_insulator_cations": 0.062, "bonds_along_the_face": 0.0, "share_with_under_four_bonds": 0.062}, "largest_force_left_ev_angstrom": 0.112, "quench_ps": 14.1, "structure_from_learned_potential": {"lattice_angstrom": [[11.336, 0.0, 0.0], [0.0, 11.336, 0.0], [0.0, 0.0, 29.957]], "sites_fractional": [["Ga", 0.9796, 0.9902, 0.4787], ["Ga", 0.2566, 0.263, 0.4687], ["Ga", 0.9929, 0.487, 0.476], ["Ga", 0.2761, 0.7518, 0.4771], ["Ga", 0.4779, 0.9838, 0.4816], ["Ga", 0.8028, 0.2676, 0.4739], ["Ga", 0.4873, 0.4712, 0.4787], ["Ga", 0.7641, 0.7613, 0.4858], ["As", 0.1254, 0.3821, 0.4246], ["As", 0.373, 0.1167, 0.4275], ["As", 0.1291, 0.8728, 0.4337], ["As", 0.3835, 0.6161, 0.4281], ["As", 0.6383, 0.3737, 0.4313], ["As", 0.8861, 0.1215, 0.4239], ["As", 0.6311, 0.8818, 0.4339], ["As", 0.8639, 0.6189, 0.4302], ["Ga", 0.0049, 0.2507, 0.3775], ["Ga", 0.2469, 0.9952, 0.3801], ["Ga", 0.9982, 0.7464, 0.3834], ["Ga", 0.2542, 0.5046, 0.3779], ["Ga", 0.5051, 0.2482, 0.382], ["Ga", 0.7479, 0.0001, 0.3799], ["Ga", 0.5072, 0.7527, 0.3822], ["Ga", 0.7456, 0.5012, 0.3795], ["As", 0.125, 0.125, 0.3311], ["As", 0.375, 0.375, 0.3311], ["As", 0.125, 0.625, 0.3311], ["As", 0.375, 0.875, 0.3311], ["As", 0.625, 0.125, 0.3311], ["As", 0.875, 0.375, 0.3311], ["As", 0.625, 0.625, 0.3311], ["As", 0.875, 0.875, 0.3311], ["Ga", 0.0, 0.0, 0.2838], ["Ga", 0.25, 0.25, 0.2838], ["Ga", 0.0, 0.5, 0.2838], ["Ga", 0.25, 0.75, 0.2838], ["Ga", 0.5, 0.0, 0.2838], ["Ga", 0.75, 0.25, 0.2838], ["Ga", 0.5, 0.5, 0.2838], ["Ga", 0.75, 0.75, 0.2838], ["As", 0.125, 0.375, 0.2365], ["As", 0.375, 0.125, 0.2365], ["As", 0.125, 0.875, 0.2365], ["As", 0.375, 0.625, 0.2365], ["As", 0.625, 0.375, 0.2365], ["As", 0.875, 0.125, 0.2365], ["As", 0.625, 0.875, 0.2365], ["As", 0.875, 0.625, 0.2365], ["Ga", 0.0, 0.25, 0.1892], ["Ga", 0.25, 0.0, 0.1892], ["Ga", 0.0, 0.75, 0.1892], ["Ga", 0.25, 0.5, 0.1892], ["Ga", 0.5, 0.25, 0.1892], ["Ga", 0.75, 0.0, 0.1892], ["Ga", 0.5, 0.75, 0.1892], ["Ga", 0.75, 0.5, 0.1892], ["As", 0.125, 0.125, 0.1419], ["As", 0.375, 0.375, 0.1419], ["As", 0.125, 0.625, 0.1419], ["As", 0.375, 0.875, 0.1419], ["As", 0.625, 0.125, 0.1419], ["As", 0.875, 0.375, 0.1419], ["As", 0.625, 0.625, 0.1419], ["As", 0.875, 0.875, 0.1419], ["Ga", 0.0052, 0.9963, 0.0966], ["Ga", 0.2539, 0.2498, 0.0939], ["Ga", 0.9957, 0.5067, 0.0973], ["Ga", 0.2527, 0.7476, 0.09], ["Ga", 0.4963, 0.0022, 0.0946], ["Ga", 0.746, 0.2537, 0.0965], ["Ga", 0.4842, 0.5168, 0.0935], ["Ga", 0.7431, 0.7561, 0.0947], ["As", 0.1278, 0.3923, 0.0498], ["As", 0.3695, 0.1215, 0.044], ["As", 0.1245, 0.8846, 0.0434], ["As", 0.3632, 0.6229, 0.0356], ["As", 0.6186, 0.3909, 0.0543], ["As", 0.8728, 0.1164, 0.0546], ["As", 0.6176, 0.8782, 0.0461], ["As", 0.8728, 0.6322, 0.0495], ["Ga", 0.9847, 0.2633, 0.0188], ["Ga", 0.2794, 0.9693, 0.9924], ["Ga", 0.9817, 0.7691, 0.0012], ["Ga", 0.1346, 0.543, 0.9874], ["Ga", 0.5131, 0.2514, 0.0105], ["Ga", 0.7253, 0.0318, 0.0059], ["Ga", 0.4919, 0.7618, 0.9929], ["Ga", 0.7652, 0.4832, 0.0077], ["Hf", 0.9416, 0.6364, 0.9116], ["O", 0.0699, 0.4782, 0.7141], ["O", 0.8361, 0.3689, 0.7889], ["O", 0.0581, 0.1381, 0.6073], ["O", 0.4014, 0.6091, 0.608], ["Hf", 0.7043, 0.7894, 0.5855], ["O", 0.5629, 0.8748, 0.88], ["O", 0.8585, 0.8106, 0.6213], ["Hf", 0.026, 0.6332, 0.7527], ["O", 0.8654, 0.3592, 0.9966], ["Hf", 0.8644, 0.1339, 0.7375], ["O", 0.7038, 0.8478, 0.788], ["Hf", 0.4356, 0.534, 0.7899], ["O", 0.0425, 0.0706, 0.7353], ["O", 0.1986, 0.2597, 0.6933], ["O", 0.7867, 0.2344, 0.9124], ["O", 0.736, 0.2335, 0.7047], ["O", 0.7647, 0.5041, 0.9445], ["O", 0.8192, 0.1722, 0.6045], ["O", 0.9333, 0.3458, 0.5058], ["Hf", 0.0503, 0.2657, 0.5544], ["O", 0.6523, 0.6118, 0.6075], ["Hf", 0.1792, 0.3763, 0.7484], ["Hf", 0.6105, 0.1722, 0.9226], ["O", 0.0011, 0.6813, 0.6861], ["O", 0.1438, 0.4131, 0.5479], ["O", 0.7387, 0.0021, 0.9453], ["O", 0.2155, 0.2043, 0.5265], ["O", 0.2491, 0.9984, 0.6653], ["O", 0.5733, 0.083, 0.6249], ["O", 0.61, 0.7249, 0.9494], ["O", 0.997, 0.0299, 0.9063], ["O", 0.5, 0.3061, 0.9532], ["O", 0.4805, 0.9263, 0.6949], ["O", 0.4436, 0.2047, 0.6966], ["Hf", 0.4427, 0.7492, 0.5584], ["O", 0.9957, 0.2551, 0.8764], ["O", 0.3589, 0.3842, 0.5873], ["Hf", 0.4394, 0.9831, 0.6322], ["O", 0.0519, 0.615, 0.5065], ["O", 0.5398, 0.358, 0.7714], ["O", 0.4397, 0.0548, 0.8453], ["O", 0.7739, 0.6913, 0.881], ["O", 0.0939, 0.2592, 0.7885], ["O", 0.9151, 0.4774, 0.8748], ["O", 0.2454, 0.7257, 0.6681], ["Hf", 0.9094, 0.3556, 0.929], ["O", 0.0068, 0.7511, 0.8685], ["O", 0.0892, 0.632, 0.5977], ["O", 0.3902, 0.8548, 0.5037], ["O", 0.3462, 0.1608, 0.6113], ["Hf", 0.5682, 0.7684, 0.7364], ["O", 0.1588, 0.7159, 0.7766], ["O", 0.4749, 0.8837, 0.7806], ["O", 0.5578, 0.2933, 0.5709], ["O", 0.6732, 0.0963, 0.8625], ["O", 0.0298, 0.4898, 0.9446], ["Hf", 0.4588, 0.234, 0.8116], ["O", 0.6825, 0.4751, 0.7244], ["O", 0.2841, 0.6707, 0.5337], ["O", 0.5093, 0.5392, 0.5342], ["O", 0.5224, 0.2684, 0.8733], ["Hf", 0.866, 0.8031, 0.8135], ["O", 0.6377, 0.4954, 0.8471], ["O", 0.4602, 0.4265, 0.6651], ["O", 0.6459, 0.1681, 0.9927], ["O", 0.3242, 0.4762, 0.7385], ["O", 0.0647, 0.8725, 0.5758], ["Hf", 0.5343, 0.4633, 0.5945], ["Hf", 0.935, 0.0016, 0.5878], ["Hf", 0.6371, 0.5755, 0.9056], ["O", 0.2651, 0.9584, 0.7658], ["Hf", 0.6011, 0.9713, 0.8227], ["O", 0.3823, 0.8599, 0.965], ["O", 0.2238, 0.4783, 0.6457], ["O", 0.3255, 0.8694, 0.5945], ["Hf", 0.3622, 0.6002, 0.6801], ["O", 0.0897, 0.487, 0.7956], ["O", 0.9829, 0.0856, 0.5305], ["Hf", 0.8556, 0.1016, 0.87], ["Hf", 0.7267, 0.5073, 0.7897], ["O", 0.8167, 0.9861, 0.7118], ["O", 0.5347, 0.6489, 0.6855], ["O", 0.9421, 0.8022, 0.7539], ["O", 0.6088, 0.7701, 0.529], ["O", 0.988, 0.3674, 0.611], ["O", 0.8645, 0.4957, 0.6618], ["O", 0.3883, 0.3422, 0.4951], ["O", 0.0287, 0.236, 0.9605], ["Hf", 0.0993, 0.911, 0.874], ["Hf", 0.9794, 0.3715, 0.8234], ["O", 0.59, 0.6307, 0.7786], ["O", 0.087, 0.6891, 0.9635], ["Hf", 0.889, 0.8369, 0.6891], ["Hf", 0.706, 0.578, 0.6699], ["Hf", 0.5857, 0.3226, 0.7051], ["O", 0.5532, 0.1056, 0.774], ["O", 0.2311, 0.02, 0.9357], ["Hf", 0.2416, 0.5331, 0.5753], ["O", 0.3718, 0.6492, 0.8301], ["Hf", 0.0376, 0.5247, 0.6492], ["Hf", 0.9853, 0.7243, 0.5485], ["O", 0.6684, 0.3911, 0.6427], ["O", 0.2529, 0.3017, 0.9168], ["Hf", 0.4008, 0.9529, 0.8981], ["O", 0.7262, 0.1853, 0.5142], ["O", 0.9078, 0.856, 0.5039], ["O", 0.3922, 0.6912, 0.7441], ["O", 0.3725, 0.3944, 0.8314], ["Hf", 0.1495, 0.08, 0.7894], ["O", 0.032, 0.9414, 0.8163], ["O", 0.4954, 0.0779, 0.5339], ["O", 0.4821, 0.0635, 0.9367], ["O", 0.8729, 0.774, 0.9533], ["O", 0.3137, 0.1804, 0.776], ["Hf", 0.3956, 0.2268, 0.5499], ["Hf", 0.6651, 0.1265, 0.5697], ["Hf", 0.3345, 0.302, 0.6517], ["O", 0.269, 0.8593, 0.8605], ["Hf", 0.0996, 0.1116, 0.6724], ["Hf", 0.307, 0.7867, 0.7957], ["O", 0.8109, 0.9197, 0.8627], ["Hf", 0.4046, 0.3791, 0.9012], ["O", 0.8698, 0.13, 0.8051], ["O", 0.9537, 0.2248, 0.6874], ["O", 0.7362, 0.7375, 0.7007], ["O", 0.1789, 0.086, 0.8552], ["Hf", 0.7239, 0.8437, 0.9172], ["Hf", 0.8392, 0.3089, 0.6462], ["Hf", 0.1387, 0.1702, 0.9129], ["O", 0.8671, 0.6213, 0.7934], ["O", 0.8154, 0.6871, 0.5438], ["O", 0.473, 0.5318, 0.9191], ["O", 0.5405, 0.8404, 0.6075], ["O", 0.7579, 0.9656, 0.5711], ["Hf", 0.1809, 0.854, 0.6319], ["O", 0.0187, 0.9486, 0.6554], ["Hf", 0.4125, 0.0393, 0.7403]]}, "structure_after_r2scan": {"lattice_angstrom": [[11.336, 0.0, 0.0], [0.0, 11.336, 0.0], [0.0, 0.0, 29.957]], "sites_fractional": [["Ga", 0.9822, 0.9855, 0.4753], ["Ga", 0.2584, 0.2621, 0.4669], ["Ga", 0.9912, 0.4832, 0.475], ["Ga", 0.2792, 0.7481, 0.476], ["Ga", 0.4842, 0.9808, 0.4796], ["Ga", 0.7995, 0.2564, 0.4722], ["Ga", 0.4882, 0.4716, 0.4762], ["Ga", 0.7666, 0.7596, 0.485], ["As", 0.126, 0.381, 0.424], ["As", 0.3745, 0.1145, 0.4265], ["As", 0.1318, 0.8688, 0.4328], ["As", 0.3849, 0.6154, 0.426], ["As", 0.6404, 0.3717, 0.4308], ["As", 0.8893, 0.1186, 0.4212], ["As", 0.635, 0.8802, 0.4318], ["As", 0.8641, 0.6181, 0.4296], ["Ga", 0.0062, 0.2515, 0.3768], ["Ga", 0.2466, 0.9948, 0.3798], ["Ga", 0.9983, 0.7447, 0.3832], ["Ga", 0.2539, 0.5037, 0.3774], ["Ga", 0.5054, 0.2478, 0.3822], ["Ga", 0.7479, 0.0004, 0.379], ["Ga", 0.5085, 0.7536, 0.3816], ["Ga", 0.7462, 0.5003, 0.3792], ["As", 0.125, 0.125, 0.3311], ["As", 0.375, 0.375, 0.3311], ["As", 0.125, 0.625, 0.3311], ["As", 0.375, 0.875, 0.3311], ["As", 0.625, 0.125, 0.3311], ["As", 0.875, 0.375, 0.3311], ["As", 0.625, 0.625, 0.3311], ["As", 0.875, 0.875, 0.3311], ["Ga", 0.0, 0.0, 0.2838], ["Ga", 0.25, 0.25, 0.2838], ["Ga", 0.0, 0.5, 0.2838], ["Ga", 0.25, 0.75, 0.2838], ["Ga", 0.5, 0.0, 0.2838], ["Ga", 0.75, 0.25, 0.2838], ["Ga", 0.5, 0.5, 0.2838], ["Ga", 0.75, 0.75, 0.2838], ["As", 0.125, 0.375, 0.2365], ["As", 0.375, 0.125, 0.2365], ["As", 0.125, 0.875, 0.2365], ["As", 0.375, 0.625, 0.2365], ["As", 0.625, 0.375, 0.2365], ["As", 0.875, 0.125, 0.2365], ["As", 0.625, 0.875, 0.2365], ["As", 0.875, 0.625, 0.2365], ["Ga", 0.0, 0.25, 0.1892], ["Ga", 0.25, 0.0, 0.1892], ["Ga", 0.0, 0.75, 0.1892], ["Ga", 0.25, 0.5, 0.1892], ["Ga", 0.5, 0.25, 0.1892], ["Ga", 0.75, 0.0, 0.1892], ["Ga", 0.5, 0.75, 0.1892], ["Ga", 0.75, 0.5, 0.1892], ["As", 0.125, 0.125, 0.1419], ["As", 0.375, 0.375, 0.1419], ["As", 0.125, 0.625, 0.1419], ["As", 0.375, 0.875, 0.1419], ["As", 0.625, 0.125, 0.1419], ["As", 0.875, 0.375, 0.1419], ["As", 0.625, 0.625, 0.1419], ["As", 0.875, 0.875, 0.1419], ["Ga", 0.0043, 0.9968, 0.0953], ["Ga", 0.2542, 0.248, 0.093], ["Ga", 0.9963, 0.5057, 0.0957], ["Ga", 0.2514, 0.7472, 0.0893], ["Ga", 0.4959, 0.0012, 0.0932], ["Ga", 0.7459, 0.2531, 0.0958], ["Ga", 0.4845, 0.5156, 0.0929], ["Ga", 0.7423, 0.7557, 0.0938], ["As", 0.1262, 0.3907, 0.0462], ["As", 0.3657, 0.1171, 0.0414], ["As", 0.1212, 0.8812, 0.0407], ["As", 0.3596, 0.6199, 0.0347], ["As", 0.6164, 0.3873, 0.0521], ["As", 0.8691, 0.1143, 0.0521], ["As", 0.6159, 0.875, 0.0434], ["As", 0.8681, 0.6283, 0.0472], ["Ga", 0.9814, 0.2605, 0.0156], ["Ga", 0.2755, 0.9627, 0.9881], ["Ga", 0.9758, 0.7644, 0.9981], ["Ga", 0.1256, 0.5367, 0.9828], ["Ga", 0.5094, 0.2479, 0.0078], ["Ga", 0.7222, 0.0287, 0.0022], ["Ga", 0.4867, 0.7575, 0.9905], ["Ga", 0.7613, 0.4784, 0.0041], ["Hf", 0.9322, 0.6299, 0.9083], ["O", 0.0806, 0.4687, 0.712], ["O", 0.8402, 0.3634, 0.7844], ["O", 0.0605, 0.1301, 0.6033], ["O", 0.4092, 0.6027, 0.6048], ["Hf", 0.7171, 0.7848, 0.5837], ["O", 0.5567, 0.8667, 0.8751], ["O", 0.8832, 0.7898, 0.6132], ["Hf", 0.0299, 0.6232, 0.7499], ["O", 0.8614, 0.3547, 0.9922], ["Hf", 0.8654, 0.1238, 0.7314], ["O", 0.7056, 0.8437, 0.7804], ["Hf", 0.4447, 0.5269, 0.7886], ["O", 0.0447, 0.0624, 0.7309], ["O", 0.2017, 0.2539, 0.6899], ["O", 0.7805, 0.2284, 0.9074], ["O", 0.7401, 0.2277, 0.6987], ["O", 0.7576, 0.4984, 0.94], ["O", 0.8216, 0.2084, 0.5908], ["O", 0.9296, 0.3397, 0.5037], ["Hf", 0.05, 0.2638, 0.5519], ["O", 0.6598, 0.6093, 0.6034], ["Hf", 0.1888, 0.3665, 0.748], ["Hf", 0.6046, 0.1657, 0.9193], ["O", 0.0088, 0.6713, 0.6836], ["O", 0.1473, 0.4097, 0.5432], ["O", 0.7298, 0.9963, 0.9409], ["O", 0.2198, 0.2014, 0.5241], ["O", 0.2593, 0.9943, 0.6617], ["O", 0.5817, 0.0825, 0.6194], ["O", 0.6016, 0.7187, 0.945], ["O", 0.9873, 0.0197, 0.901], ["O", 0.4928, 0.2995, 0.9497], ["O", 0.4884, 0.9224, 0.6903], ["O", 0.4491, 0.1984, 0.6928], ["Hf", 0.4551, 0.7405, 0.555], ["O", 0.9893, 0.2455, 0.8719], ["O", 0.3664, 0.3791, 0.5841], ["Hf", 0.4503, 0.9802, 0.6272], ["O", 0.0516, 0.6127, 0.5039], ["O", 0.5466, 0.3488, 0.7681], ["O", 0.4354, 0.0468, 0.8397], ["O", 0.7655, 0.6833, 0.8775], ["O", 0.0912, 0.25, 0.7847], ["O", 0.9068, 0.4704, 0.8699], ["O", 0.2537, 0.7183, 0.6632], ["Hf", 0.9023, 0.3482, 0.9251], ["O", 0.9975, 0.7442, 0.8644], ["O", 0.0963, 0.6219, 0.5949], ["O", 0.4017, 0.8447, 0.4997], ["O", 0.3528, 0.1573, 0.6079], ["Hf", 0.5729, 0.7651, 0.7312], ["O", 0.1634, 0.708, 0.7713], ["O", 0.4767, 0.8773, 0.7759], ["O", 0.5666, 0.2926, 0.564], ["O", 0.6658, 0.0926, 0.858], ["O", 0.0249, 0.4831, 0.9387], ["Hf", 0.4604, 0.2242, 0.8079], ["O", 0.6926, 0.4681, 0.721], ["O", 0.2907, 0.6645, 0.5312], ["O", 0.5143, 0.5438, 0.5311], ["O", 0.518, 0.2625, 0.8697], ["Hf", 0.8676, 0.8001, 0.8081], ["O", 0.6202, 0.4966, 0.8408], ["O", 0.4662, 0.4199, 0.6619], ["O", 0.6408, 0.1636, 0.9887], ["O", 0.3327, 0.4686, 0.7361], ["O", 0.0828, 0.8647, 0.5697], ["Hf", 0.5403, 0.4593, 0.591], ["Hf", 0.9553, 0.9883, 0.5812], ["Hf", 0.6272, 0.5702, 0.902], ["O", 0.2656, 0.9517, 0.7615], ["Hf", 0.6034, 0.9621, 0.8187], ["O", 0.3785, 0.8539, 0.9609], ["O", 0.2331, 0.4716, 0.6426], ["O", 0.337, 0.864, 0.5905], ["Hf", 0.3693, 0.5923, 0.6776], ["O", 0.0941, 0.4785, 0.7931], ["O", 0.9907, 0.085, 0.5255], ["Hf", 0.848, 0.0951, 0.8649], ["Hf", 0.7285, 0.5008, 0.7867], ["O", 0.824, 0.9785, 0.7029], ["O", 0.5416, 0.6414, 0.6813], ["O", 0.9449, 0.7944, 0.7486], ["O", 0.6241, 0.7727, 0.5259], ["O", 0.0023, 0.3635, 0.6098], ["O", 0.8715, 0.4926, 0.657], ["O", 0.3911, 0.3423, 0.4919], ["O", 0.0225, 0.2289, 0.9567], ["Hf", 0.0949, 0.902, 0.8705], ["Hf", 0.9804, 0.3658, 0.8203], ["O", 0.5972, 0.625, 0.7718], ["O", 0.0769, 0.6832, 0.9592], ["Hf", 0.9005, 0.8272, 0.6836], ["Hf", 0.7111, 0.5725, 0.6661], ["Hf", 0.5906, 0.318, 0.7021], ["O", 0.5539, 0.0972, 0.77], ["O", 0.2213, 0.0088, 0.9313], ["Hf", 0.2477, 0.5265, 0.5722], ["O", 0.3775, 0.6454, 0.826], ["Hf", 0.0488, 0.5165, 0.6475], ["Hf", 0.9891, 0.7166, 0.5491], ["O", 0.672, 0.3911, 0.639], ["O", 0.2451, 0.2908, 0.9098], ["Hf", 0.3969, 0.945, 0.8929], ["O", 0.7132, 0.1517, 0.5027], ["O", 0.9082, 0.8582, 0.5048], ["O", 0.397, 0.6872, 0.7394], ["O", 0.3707, 0.3857, 0.8263], ["Hf", 0.1491, 0.072, 0.7856], ["O", 0.026, 0.9309, 0.8125], ["O", 0.4944, 0.072, 0.532], ["O", 0.4733, 0.0587, 0.9312], ["O", 0.8649, 0.7687, 0.9497], ["O", 0.3123, 0.1764, 0.7712], ["Hf", 0.4001, 0.2226, 0.5465], ["Hf", 0.6769, 0.1294, 0.5657], ["Hf", 0.3396, 0.2961, 0.6492], ["O", 0.2645, 0.8517, 0.8553], ["Hf", 0.1046, 0.1056, 0.6686], ["Hf", 0.3103, 0.7803, 0.7912], ["O", 0.7957, 0.9134, 0.8566], ["Hf", 0.3979, 0.3697, 0.8973], ["O", 0.8606, 0.1155, 0.7992], ["O", 0.9557, 0.2118, 0.6808], ["O", 0.7422, 0.7378, 0.6911], ["O", 0.1714, 0.0755, 0.8512], ["Hf", 0.7175, 0.8366, 0.9136], ["Hf", 0.8447, 0.311, 0.6428], ["Hf", 0.13, 0.1602, 0.9093], ["O", 0.8667, 0.6171, 0.7889], ["O", 0.8202, 0.6785, 0.5398], ["O", 0.464, 0.5236, 0.9144], ["O", 0.5515, 0.8377, 0.6029], ["O", 0.7745, 0.9686, 0.5754], ["Hf", 0.1945, 0.8492, 0.6279], ["O", 0.0303, 0.939, 0.6502], ["Hf", 0.4137, 0.0311, 0.7358]]}, "definitions": "The barrier for holes is the channel's valence edge less the insulator's, and that for electrons is the insulator's conduction edge less the channel's. By our own rule, the glass's valence edge passes over one filled level for every 20 anions, which in oxides usually puts it 0.2 to 0.7 eV under the highest, and with nitrogen can put it further. Its conduction edge passes over up to as many empty levels that are spread over fewer than ten atoms.", "run_times": ["r²SCAN and HSE06 on the channel's crystal in our DFT code (8 atoms): 46 s on 16 vCPUs (Intel Xeon).", "melt, quench and vibrations of the glass with PET-MAD, 6 runs (99 atoms): 858 to 1,550 s each on 4 vCPUs (AMD EPYC, Intel Xeon).", "r²SCAN relaxation of the glass in our DFT code, 6 runs (99 atoms): 121 to 575 s each on 16 vCPUs (AMD EPYC, Intel Xeon).", "levels of the glass in our DFT code, once with HSE06 and twice with dielectric-dependent PBE0, 6 runs (99 atoms): 457 to 883 s each on 16 vCPUs (AMD EPYC, Intel Xeon).", "melt and quench of the insulator on the channel with PET-MAD, 10 runs (226 atoms): 659 to 2,168 s each on 16 vCPUs (AMD EPYC, Intel Xeon).", "r²SCAN relaxation of the stack in our DFT code, 10 runs (226 atoms): 254 to 766 s each on 16 vCPUs (AMD EPYC, Intel Xeon)."]}